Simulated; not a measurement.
{"formula": "Ca3AlP3", "space_group": "Pnma", "property": "point defect", "of": {"defect": "Co on Al's site"}, "method": {"name": "r²SCAN supercell at one k-point, searched from several starting structures in PBEsol, corrected for its size, and set against HSE06's band edges", "program": "VASP 6.6.1, with our DFT code for the band edges and the permittivity, and pydefect 0.10.1 for the correction", "known_error": "Twenty-nine levels of Ti to Cu, nearly all in tetrahedral semiconductors, were 0.2 eV from measured ones on average, but both in gaps of over 3.5 eV were 0.8 too high; formation energies were 0.5 eV off for Schottky and Frenkel pairs, nearly all in halides, and a like calculation of neutral oxygen vacancies was 0.8 eV off."}, "notes": ["Charges from +2 to −4 were calculated, in a supercell of 84 atoms whose images lie 12.0 Å apart. There, at one mean-value k-point, away from Γ, VASP relaxed 36 defect structures with PBEsol, and then, with r²SCAN, the best at each charge that the defect held. A relaxation stops, often at its first step in the second functional, once it is predicted to gain under 4 meV more in the first or 8 meV in the second, and that gain is counted. One that runs out of steps may have up to 50 meV left. The size correction (after Kumagai and Oba) uses a static permittivity of 15.0 to 16.9 by axis.", "The remaining notes are on the crystal's structure and ground state.", "The gap in r²SCAN is typically 20 to 30% too narrow, by our tests."], "caution": "Some of these results are doubtful; see the notes after them.", "values": {"host_band_gap_eV": 1.56, "stable_charges": [2, 1, 0, -1, -2], "transition_levels": [{"charges": "+2/+1", "above_valence_band_eV": 0.03, "below_conduction_band_eV": 1.53}, {"charges": "+1/0", "above_valence_band_eV": 0.19, "below_conduction_band_eV": 1.37}, {"charges": "0/-1", "above_valence_band_eV": 0.58, "below_conduction_band_eV": 0.98}, {"charges": "-1/-2", "above_valence_band_eV": 1.49, "below_conduction_band_eV": 0.07}], "formation_energy_with_fermi_level_at_valence_band_top_eV": {"+2": 0.96, "+1": 0.99, "0": 1.18, "-1": 1.75, "-2": 3.25}, "formation_energy_with_fermi_level_in_mid_gap_eV": 0.98, "growth_for_these_energies": {"favours_the_defect": "most", "chemical_potentials_from_elements_at_0_K_eV": {"Co": -0.46, "Al": -1.24}, "in_equilibrium_with": ["solid Ca₁₁AlP₉ (structure by analogy)", "solid CaP from the Materials Project", "solid CaCo₂P₂ from the Materials Project"]}, "unpaired_electrons": {"+2": null, "+1": null, "0": 4, "-1": 3, "-2": 2}, "capture_of_a_carrier": {"charge_before": 0, "captures": "electron", "zero_phonon_line_eV": 0.98, "relaxation_energy_eV": 0.3, "mean_phonon_energy_meV": 32, "huang_rhys_factor": 9.3, "classical_barrier_to_nonradiative_capture_eV": 0.4, "emission_peak_if_radiative_eV": 0.69, "emission_width_at_300_K_eV": 0.31}}, "structure": {"cell": {"a": 11.985, "b": 4.072, "c": 13.081}, "sites": [["Ca", "4c", 0.0716, 0.25, 0.1043], ["Ca", "4c", 0.2732, 0.25, 0.2902], ["Ca", "4c", 0.3548, 0.25, 0.001], ["Al", "4c", 0.0568, 0.25, 0.7027], ["P", "4c", 0.0414, 0.25, 0.3506], ["P", "4c", 0.0976, 0.25, 0.8822], ["P", "4c", 0.24, 0.25, 0.6271]], "relaxed_in": "r²SCAN", "starting_structure": "a calculated one from the Alexandria database"}, "ground_state": {"method": "r²SCAN", "program": "our DFT code", "energy_above_hull_meV_per_atom": 0, "magnetic_order": "none"}, "notes_on_the_results": {"notes": ["Aligned by the mean electrostatic potential, HSE06's valence-band top lies 0.27 eV below r²SCAN's, and its conduction-band bottom 0.09 eV above r²SCAN's, whose gap is 1.20 eV with the supercell's settings. Unless it is said below, a deep level stays put while those edges move, so its depth changes by that edge's shift.", "At a charge of 0, with four unpaired electrons and 75% of the atoms' spin on one Co, it has 4 P at 2.31 to 2.40 Å, where Al had 4 P at 2.40 to 2.45 Å. At a charge of −1, with three unpaired electrons and 88% of the atoms' spin on one Co, it has 4 P at 2.40 to 2.45 Å, where Al had 4 P at 2.40 to 2.45 Å. At a charge of +1, with three unpaired electrons and 80% of the atoms' spin on one Co, it has 4 P at 2.24 to 2.35 Å, where Al had 4 P at 2.40 to 2.45 Å. At a charge of +2, it has 4 P at 2.15 to 2.23 Å, where Al had 4 P at 2.40 to 2.45 Å. At a charge of −2, with two unpaired electrons and 97% of the atoms' spin on one Co, it has 4 P at 2.44 to 2.57 Å, where Al had 4 P at 2.40 to 2.45 Å.", "At a charge of 0 the defect can capture an electron from the conduction-band bottom, which frees 0.98 eV. The atoms then move, by 1.5 amu^½ Å in mass-weighted distance, and give 0.30 eV to phonons, so the emission peaks at 0.69 eV. Of that relaxation, 0.11 eV is the correction for the cell's size, mostly for the ions' polarisation beyond it. The motion and its forces are only those within the cell. By the forces that set off that motion, the phonons' mean energy is 32 meV, and so the Huang–Rhys factor is 9.3. That makes the band 0.23 eV wide at half its height in the cold, and 0.31 eV at 300 K. The two states' parabolas cross 0.40 eV up, which is the classical barrier to capture without light. Any error in HSE06's gap passes into these energies. Stiff modes rule the phonons' mean energy, so the Huang–Rhys factor is a lower bound. This isn't the light of a transition within Co's own d or f shells, which wasn't calculated. In our tests in GaN, this method's emission peaks were 0.15 to 0.9 eV too low.", "Where Co has a partly filled d or f shell, its levels are less sure, since r²SCAN misplaces such a shell. The spin isn't settled, since with two unpaired electrons the charge of +2 lies only about 0.05 eV higher than with none; and with five unpaired electrons the charge of +1 lies only about 0.03 eV higher than with three. That near the valence-band top, and at so high a charge, (+2/+1) may not lie in the gap at all, given the error of the correction for the cell's size. That near the conduction-band bottom, and at so high a charge, (−1/−2) may not lie in the gap at all, given the error of the correction for the cell's size.", "With the Fermi level at the valence-band top, the formation energy is 8.70 eV at a charge of −4. By these runs that charge is never stable, and in a larger cell the defect may not keep it.", "The level (+2/+1) lies inside r²SCAN's own valence band, and would leave the gap if it moved with that edge to HSE06's. The level (+1/0) lies inside r²SCAN's own valence band, and would leave the gap if it moved with that edge to HSE06's. The level (−1/−2) lies inside r²SCAN's own conduction band, and would leave the gap if it moved with that edge to HSE06's. The charge +1 is stable by only 0.08 eV, which is within this method's error, so it may not be stable at all. An electron that might trap itself beside it wasn't sought. Only the nearest neighbours are listed, so longer bonds may be left out.", "The remaining notes are on the crystal's structure and ground state.", "Learned potentials relaxed some other structures of this formula and put them higher, and DFT didn't calculate them, so one may still be lower."]}, "run_times": {"this_property": ["Our DFT code, r²SCAN single point (28 atoms, 20 k-points): 18 s on 4 vCPUs (AMD EPYC).", "Our DFT code, HSE06 single point (28 atoms, 24 k-points): 2.5 min on 32 vCPUs (AMD EPYC).", "Our DFT code, r²SCAN single point with band energies (28 atoms, 32 k-points, bands at 4 k-points): 25 s on 4 vCPUs (AMD EPYC).", "Our DFT code, r²SCAN DFPT Γ-point phonons, permittivity and Born charges with their ground state (28 atoms, 40 k-points, further k-points of its own for the field's response): 2.8 min on 16 vCPUs (AMD EPYC).", "pydefect, finite-size charge corrections, 44 runs: 2 to 3 s each on 4 vCPUs, summing to 2.0 min.", "Its runs, timed or not, include those on the perfect crystal, and any on an element, but not those behind its hull of competing phases."]}}